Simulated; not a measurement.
{"formula": "Cu3Au2Al", "space_group": "Cmmm", "property": "optical response and colour of a metal", "method": {"name": "r²SCAN", "program": "dft", "known_error": "In our tests on 21 metals, its reflectance near 633 nm missed the measured one by 4 percentage points in the median, but by 19 to 28 in copper, TiN and AuAl₂, and in an earlier test by 38 in VN."}, "notes": ["The spectrum is that of independent particles, without local fields or spin–orbit coupling. The free electrons' damping isn't calculated, but taken as 0.1 eV. The transitions between bands are smeared by 0.1 eV, and their lifetimes, which would smooth peaks and dips, are left out.", "A reflectance is a flat surface's at normal incidence, and the colour is that of its mirror reflection in daylight. They and ε are means over polarisations. The film is free-standing and has that mean ε, and the sunlight is AM1.5G. The sphere is far smaller than the wavelength, and a value for a range is a mean over photon energy.", "r²SCAN puts the filled d bands of Cu and Au too high, so any transitions from them begin too low, in a true metal by some tenths of an eV.", "The lowest plasmon is taken as the first energy at which ε₁ rises through zero with an ε₂ under 2, or under 5 if that zero is sharp."], "values": {"unscreened_plasma_energy_of_free_electrons_eV": 7.09, "least_unscreened_plasma_energy_over_polarisations_eV": 6.78, "polarisation_of_plasmon_and_onset": "none, as they are those of the mean ε", "lowest_plasmon_eV": null, "interband_onset_eV": null, "reflectance_percent": {"450 nm": 51, "550 nm": 65, "633 nm": 83, "650 nm": 85}, "permittivity_at_633_nm": {"ε1": -15, "ε2": 6.2}, "interband_ε2": {"0.5 eV": 106, "0.75 eV": 45, "1 eV": 25, "1.25 eV": 22, "1.5 eV": 13, "2 eV": 5.4, "3 eV": 8.7, "5 eV": 5.4}, "plasmonic_quality_−ε1/ε2_at_633_nm": 2.4, "colour_CIELAB": {"L*": 86, "a*": 9, "b*": 15, "C*": 17}, "sunlight_absorbed_by_an_opaque_piece_percent": 23, "daylight_through_a_10_nm_film_percent": 45, "width_of_hyperbolic_range_eV": 0.0, "absorption_of_a_small_sphere_in_water_um2_per_um3": {"400 to 700 nm": 26, "700 to 1350 nm": 1.8}, "mean_interband_ε2_from_800_to_2500_nm": 35}, "structure": {"cell": {"a": 3.993, "b": 12.014, "c": 7.018}, "sites": [["Cu", "4k", 0, 0, 0.2526], ["Cu", "8n", 0, 0.3257, 0.2654], ["Au", "2b", 0.5, 0, 0], ["Au", "2c", 0.5, 0, 0.5], ["Au", "4i", 0, 0.166, 0], ["Al", "4j", 0, 0.1607, 0.5]], "relaxed_in": "r²SCAN", "starting_structure": "a calculated one from the Alexandria database"}, "ground_state": {"method": "r²SCAN", "program": "dft", "energy_above_hull_meV_per_atom": 52, "magnetic_order": "none"}, "notes_on_the_results": {"notes": ["The free electrons' plasma energy is 7.09 eV (7.3 along a, 6.8 along b and 7.2 along c). The mean ε₁ first rises through zero at 10.39 eV, but with an ε₂ of 2.3 that is too damped to count as a plasmon. With such a loss a zero counts only if its width is under a fifth of its energy, and this one's width is more than that energy. The mean ε has no plasmon up to 22 eV.", "Up to 8 eV, the mean ε₂ of the transitions between bands has a local peak of 8.9 at 2.8 eV. It is already over 1 at 0.3 eV, the lowest energy that is looked at, so no onset is given.", "At 633 nm, depending on the polarisation, it reflects 84% along a, 82% along b and 84% along c, a contrast of 2 points.", "The absorption of a small sphere of it in water has no strong, clear peak between 0.5 and 5 eV, but rises to 86 μm² per μm³ by 5 eV. The sphere's plasmon needs ε₁ near −3.5 and a small ε₂.", "The remaining notes are on the crystal's structure and ground state.", "The crystal's relaxation began in space group C2/m with 12 atoms in the primitive cell, and ended within 0.03 Å of the higher symmetry of space group Cmmm."]}, "run_times": {"this_property": ["r²SCAN single point with independent-particle optics (12 atoms, 384 k-points, 154 bands, k·p interpolation between the k-points): 5.3 min on 4 vCPUs (Intel Xeon)."]}}